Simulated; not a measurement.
{"film": "amorphous La₂Si₂O₇", "gas": "H₂O", "method": "Plane-wave PAW DFT in VASP 6.6.1, at Γ, in fixed periodic cells with one neutral molecule or atom of the gas. The learned potential PET-MAD-S 1.6, with D3, proposed the sites and paths, and chose the optimiser's steps. Any structure here was then relaxed on r²SCAN+rVV10's own forces, with a cutoff of 400 eV and VASP's standard PAW datasets for most non-metals. Those settings also gave the vibrations, and leave multiple bonds such as N₂'s about 1% too long. Energies are single points at those structures, with more accurate datasets and a cutoff of 600 eV, in r²SCAN+rVV10, rev-vdW-DF2, PBE0-D3(BJ) and r²SCAN. The last lacks long-range dispersion, and any of them may prefer another site or path than the first's. Spin is assumed to be absent. Energies have no zero-point or thermal term, unless they say so.", "cells": "The film is modelled by 6 periodic cells, with no surface, which were chosen from 8 for a low energy, a wide gap and few dangling bonds. First the learned potential PET-MAD-S 1.6 quenched them from the melt at a median of about 70 K/ps, with springs to keep hot anions from pairing. r²SCAN, in an earlier build of our DFT code, then aged each by keeping whichever of over 100 local disturbances lowered it, and r²SCAN+rVV10 relaxed it to zero stress. This case tried 5 of them, with their atoms relaxed again in VASP.", "check_against_measurements": "This case has no verdict of its own. r²SCAN+rVV10's medians, with zero-point energy, were compared with measurements by marks that were set beforehand. For He, Ne, H₂, O₂, Ar and N₂ in plain, melt-quenched amorphous SiO₂ they're 0.07 eV from silica glass's heats of solution on average, and five bind too strongly. That passes the mark of 0.1 eV, but is 64% of their mean size, so it shows little more than that they're small. SiO₂ of ordinary density that was built by bond switching does the same.", "known_errors": "These are in r²SCAN+rVV10, with percentages of the values' mean size. A case's cells scatter by 0.12 eV (33%) on average, as a standard deviation, so a median of five is itself rough. In cells of 22 films, nearly all of light elements, eight k-points, relaxing at the final settings, or single points in a second code (our DFT code) each moved the value by at most 0.006 eV (under 2%) on average, as did eight copies of the cell with one molecule, in the learned potential. A harder search from another seed found a site more than 0.05 eV lower in 1 of 30 cells, by 0.38 eV (57% of that one).", "film_alone": {"atoms_in_a_cell": {"La": 20, "O": 70, "Si": 20}, "density_g_per_cm3": 4.71, "median_gap_at_Γ_eV": {"r²SCAN+rVV10": 4.51, "rev-vdW-DF2": 3.98, "PBE0-D3(BJ)": 6.59, "r²SCAN": 4.6}}, "definitions": "A cell's energy of solution is that of moving one molecule or atom from the vacuum to the lowest site found in that cell, and is negative where it binds. The gas has to stay whole, with no new covalent bond, though it may bind to a metal's ion, and H₂O, NH₃, HF and H₂ to any cation. The potential relaxed it from dozens of starts in each cell, and r²SCAN+rVV10 from the lowest few of those. A real film also has rare sites that cells so small lack, which could hold the first of a gas more tightly. The gas's vibrations are harmonic, with the film held. One whose force constant is negative or under 0.05 eV/Å² is listed as soft, and is raised to that wherever it's used. The film's strain energy is that of its atoms as they stand, with the gas taken away, minus the relaxed film's. Two of the film's atoms count as bonded up to 0.33 Å beyond their covalent radii's sum, but not a metal to a metal, Si or Ge, nor two cations that only share an edge. A bond is listed as broken or made only if their distance also changes by more than 0.5 Å.", "cells_with_a_value": 5, "doubts": ["Some of these results are doubtful; see the notes after them."], "free_gas_in_r²SCAN+rVV10": {"bonds_Å": [0.964, 0.965], "wavenumbers_per_cm": [1610, 3790, 3910]}, "median_energy_of_solution_eV": {"r²SCAN+rVV10": -1.07, "rev-vdW-DF2": -0.89, "PBE0-D3(BJ)": -1.01, "r²SCAN": -0.82}, "methods_with_dispersion_agree": {"on_the_sign": true, "spread_eV": 0.18, "as_a_percent_of_r²SCAN+rVV10's": 17}, "r²SCAN+rVV10's_median_with_the_gas's_zero-point_energy_eV": -0.97, "by_cell": {"cell 1": {"energy_above_the_free_gas_eV": {"r²SCAN+rVV10": -1.13, "rev-vdW-DF2": -0.92, "PBE0-D3(BJ)": -1.07, "r²SCAN": -0.87}, "r²SCAN+rVV10": {"zero-point_energy_above_the_free_gas's_eV": 0.12, "gas's_wavenumbers_per_cm": [170, 280, 320, 690, 750, 820, 1660, 3190, 3360], "gas's_bonds_Å": [0.987, 0.994], "nearest_contacts_Å": "H···O 1.66, H···O 1.73, H···O 2.25, H···Si 2.63, O···La 2.64, H···O 2.69", "gas's_Bader_charge": -0.03, "from_its_centre_to_the_untouched_film's_nearest_atom_Å": 2.52, "film's_largest_move_Å": "O 0.31", "film's_strain_energy_eV": 0.3, "film's_bonds_changed": "none", "gas's_atoms_from_its_centre_Å": "O 0.00 -0.02 -0.06; H 0.45 -0.47 0.70; H -0.53 0.72 0.32", "film's_atoms_within_4_Å_of_that_centre": "O -0.54 2.25 1.12; O 1.29 -1.56 1.62; La -0.64 -1.88 -1.82; O 0.04 1.68 -2.25; O 1.42 -0.68 -2.32; O -2.70 0.47 0.84; O -0.87 -2.83 0.64; O 1.86 1.28 2.18; Si 1.40 0.88 -2.73; O -2.51 1.40 -1.46; La 1.64 2.82 0.13; Si -3.27 0.19 -0.64; O -2.88 -1.32 -1.11; Si 0.26 -2.85 1.80; Si -1.50 1.42 -2.78; O 3.55 0.31 0.41; La 2.99 -2.12 0.01; O -1.53 -0.06 -3.41; O 2.60 1.77 -2.11; O 1.43 -3.24 -1.45; La -0.15 1.59 3.52; Si -3.21 -0.01 2.30; Si 3.39 0.79 1.97"}}, "cell 2": {"energy_above_the_free_gas_eV": {"r²SCAN+rVV10": -1.07, "rev-vdW-DF2": -0.89, "PBE0-D3(BJ)": -1.01, "r²SCAN": -0.82}, "r²SCAN+rVV10": {"zero-point_energy_above_the_free_gas's_eV": 0.11, "gas's_wavenumbers_per_cm": [160, 230, 350, 740, 750, 1020, 1590, 2680, 3570], "gas's_bonds_Å": [0.979, 1.021], "nearest_contacts_Å": "H···O 1.51, H···O 1.92, H···O 2.36, H···O 2.59, O···La 2.65, H···Si 2.66", "gas's_Bader_charge": -0.04, "from_its_centre_to_the_untouched_film's_nearest_atom_Å": 2.0, "film's_largest_move_Å": "O 1.08", "film's_strain_energy_eV": 0.45, "film's_bonds_changed": {"broken": {"La–O": 1}, "made": {"La–O": 1}}, "gas's_atoms_from_its_centre_Å": "O 0.06 -0.01 -0.01; H -0.54 0.51 -0.58; H -0.46 -0.28 0.82", "film's_atoms_within_4_Å_of_that_centre": "O -0.99 -0.39 2.23; O -0.36 0.59 -2.49; La 0.60 -1.61 -2.06; La 1.58 0.94 2.34; O -2.94 -0.61 0.12; O 2.91 -0.40 0.78; O 2.53 1.89 -0.65; O -2.48 1.62 -1.33; Si 3.22 0.43 -0.54; O -0.63 2.01 2.75; O 2.91 -0.48 -1.87; O 0.90 -3.38 -0.53; O 1.03 -1.65 2.96; Si -0.64 -1.72 3.04; Si -3.54 0.45 -0.93; O 0.96 3.40 1.28; La 1.06 2.52 -2.62; O -1.48 -2.89 -2.01; La -2.95 0.95 2.28; O -1.24 -3.03 2.28"}}, "cell 3": {"energy_above_the_free_gas_eV": {"r²SCAN+rVV10": -1.52, "rev-vdW-DF2": -1.37, "PBE0-D3(BJ)": -1.39, "r²SCAN": -1.26}, "r²SCAN+rVV10": {"zero-point_energy_above_the_free_gas's_eV": 0.1, "gas's_wavenumbers_per_cm": [240, 330, 370, 880, 1020, 1130, 1550, 2640, 2770], "gas's_bonds_Å": [1.016, 1.023], "nearest_contacts_Å": "H···O 1.49, H···O 1.57, H···Si 2.48, O···La 2.49, H···O 2.57, O···La 2.67", "gas's_Bader_charge": -0.05, "from_its_centre_to_the_untouched_film's_nearest_atom_Å": 1.25, "film's_largest_move_Å": "La 2.23", "film's_strain_energy_eV": 0.36, "film's_bonds_changed": {"broken": {"La–O": 10}, "made": {"La–O": 10}}, "gas's_atoms_from_its_centre_Å": "O 0.00 -0.05 -0.03; H 0.27 0.84 -0.44; H -0.20 0.01 0.97", "film's_atoms_within_4_Å_of_that_centre": "O -0.67 -0.23 2.37; La -2.07 -0.40 -1.38; O 0.53 2.16 -1.24; La 1.51 -1.95 -1.15; O 2.58 -0.05 -1.13; O -0.06 -0.95 -2.75; O -2.49 -1.41 0.75; Si -2.05 -1.04 2.25; O -0.86 -2.99 -1.19; O -2.06 2.09 -1.81; Si -0.61 2.55 -2.36; La 2.87 2.02 -0.45; O 2.60 -0.93 2.24; O 2.64 1.83 2.08; O 0.72 -3.70 0.73; O -2.77 1.95 1.87"}}, "cell 4": {"energy_above_the_free_gas_eV": {"r²SCAN+rVV10": -0.98, "rev-vdW-DF2": -0.77, "PBE0-D3(BJ)": -0.94, "r²SCAN": -0.73}, "r²SCAN+rVV10": {"zero-point_energy_above_the_free_gas's_eV": 0.11, "gas's_wavenumbers_per_cm": [260, 300, 340, 590, 820, 980, 1620, 2630, 3580], "gas's_bonds_Å": [0.978, 1.024], "nearest_contacts_Å": "H···O 1.52, H···O 1.93, H···Si 2.41, H···O 2.57, O···La 2.58, H···O 2.69", "gas's_Bader_charge": -0.03, "from_its_centre_to_the_untouched_film's_nearest_atom_Å": 2.14, "film's_largest_move_Å": "O 0.55", "film's_strain_energy_eV": 0.43, "film's_bonds_changed": {"broken": {"La–O": 1}, "made": {"La–O": 2}}, "gas's_atoms_from_its_centre_Å": "O 0.03 -0.03 0.05; H -0.14 0.97 0.02; H -0.34 -0.42 -0.77", "film's_atoms_within_4_Å_of_that_centre": "O 0.15 2.46 0.16; O 0.39 -0.41 -2.55; La -0.29 -1.26 2.30; La 2.60 0.89 -0.10; O -2.29 -1.15 1.07; O 1.46 1.33 2.16; O 2.19 -1.43 1.30; O 1.60 -2.25 -1.14; Si -3.09 -0.06 0.15; Si 0.33 2.55 1.79; O -2.82 -0.22 -1.42; O -2.79 1.44 0.66; Si 1.83 -2.71 0.39; Si 1.71 -1.39 -2.48; Si 0.22 1.16 -3.15; O 0.48 -3.28 1.03; O 1.45 2.06 -2.57; O -1.24 1.78 -2.88; O -0.96 2.27 2.72; La -2.14 3.01 -0.99; O 3.05 -0.44 -2.28"}}, "cell 5": {"energy_above_the_free_gas_eV": {"r²SCAN+rVV10": -0.91, "rev-vdW-DF2": -0.7, "PBE0-D3(BJ)": -0.99, "r²SCAN": -0.67}, "r²SCAN+rVV10": {"zero-point_energy_above_the_free_gas's_eV": 0.09, "gas's_wavenumbers_per_cm": [160, 290, 380, 860, 940, 1100, 1540, 2480, 3060], "gas's_bonds_Å": [1.001, 1.031], "nearest_contacts_Å": "H···O 1.46, H···O 1.64, H···Si 2.47, O···La 2.49, H···Si 2.65, H···O 2.81", "gas's_Bader_charge": -0.05, "from_its_centre_to_the_untouched_film's_nearest_atom_Å": 1.77, "film's_largest_move_Å": "O 1.05", "film's_strain_energy_eV": 0.75, "film's_bonds_changed": {"broken": {"La–O": 4}, "made": {"La–O": 5}}, "gas's_atoms_from_its_centre_Å": "O 0.06 0.01 0.02; H -0.19 -0.08 -0.97; H -0.73 -0.08 0.63", "film's_atoms_within_4_Å_of_that_centre": "O -0.42 -0.50 -2.36; La 1.00 2.10 0.98; O -1.51 0.09 2.06; O 2.20 1.53 -1.08; O 1.16 -2.78 -0.79; O 2.34 0.42 2.03; Si -0.96 -1.21 2.81; La 2.95 -0.69 -1.09; O -2.72 1.67 -0.56; La -1.17 -2.69 -1.52; O -0.94 -2.55 1.93; O 0.65 -1.13 3.28; Si 0.31 0.32 -3.54; O -3.39 -0.83 -0.83; O -0.92 3.03 2.01; Si 1.62 0.22 3.47; Si -3.49 0.64 -1.51; O 0.24 1.97 -3.35; La 1.40 -3.23 1.71"}}}, "notes_on_the_results": {"doubts": ["The gas broke up or bonded to the film in 182 of the learned potential's 1116 relaxations to a site. Those runs are left out. Many starts force it into tight places, so that share isn't a likelihood. Such a reaction could hold it more tightly, or carry it through in another form.", "At cell 3's lowest site, the film has settled 0.12 eV below its first form, even with the gas taken out, so that energy counts from the settled film.", "In cell 4, 1 of r²SCAN+rVV10's relaxations to a site didn't converge, so a lower site may have been missed.", "At cell 5's lowest site, the film's relaxation with the gas taken out failed, so that energy may include a settling of the film's own.", "In cell 5, 1 of r²SCAN+rVV10's relaxations to a site didn't converge, so a lower site may have been missed."]}, "run_times": ["r²SCAN+rVV10 relaxation and vibrations of the free gas, in VASP (3 atoms): 507 s on 16 vCPUs (Intel Xeon).", "single points in r²SCAN+rVV10, then rev-vdW-DF2, then r²SCAN, then PBE0-D3(BJ), in VASP, 17 runs (3 to 113 atoms): 158 to 10,631 s each on 16 vCPUs (AMD EPYC, Intel Xeon).", "r²SCAN+rVV10 relaxation of the film alone, in VASP, 13 runs (110 atoms): 386 to 8,702 s each on 16 vCPUs (AMD EPYC, Intel Xeon).", "the search for sites and paths with the learned potential PET-MAD-S 1.6, 5 runs (113 atoms): 7,739 to 11,432 s each on 16 vCPUs (AMD EPYC).", "r²SCAN+rVV10 relaxation of the gas at a site, in VASP, 15 runs (113 atoms): 402 to 9,872 s each on 16 vCPUs (AMD EPYC, Intel Xeon).", "r²SCAN+rVV10 search for the saddle at a top, in VASP, 48 runs (113 atoms): 746 to 7,595 s each on 16 vCPUs (AMD EPYC, Intel Xeon).", "r²SCAN+rVV10 relaxations from both sides of the highest top, in VASP, 5 runs (113 atoms): 3,378 to 19,452 s each on 16 vCPUs (AMD EPYC, Intel Xeon).", "single points in r²SCAN+rVV10, in VASP, 10 runs (110 atoms): 591 to 2,127 s each on 16 vCPUs (AMD EPYC, Intel Xeon).", "r²SCAN+rVV10 vibrations of the gas in the held film, in VASP, 10 runs (113 atoms): 1,736 to 7,134 s each on 16 vCPUs (AMD EPYC, Intel Xeon).", "a relaxation of the film alone, in VASP, with no result: 15,115 s on 16 vCPUs (AMD EPYC)."]}